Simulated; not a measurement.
{"formula": "InAl7N8", "space_group": "Cm", "property": "a dopant's or impurity's charge states, levels and formation energy", "of": {"defect": "La on In's site"}, "series": ["Guests on In's site in InAl7N8 (Cm)", "La on In's site in different crystals"], "results": {"r²SCAN": {"method": {"name": "r²SCAN supercell at one k-point, searched from several starting structures in PBEsol, corrected for its size, and set against HSE06's band edges, with the energies of the states that are stable or nearly so from a larger supercell of 128 atoms", "program": "VASP 6.6.1 for the supercells and the alignment of the band edges, and our DFT code for the host's permittivities, gap in HSE06 and competing phases, with our own scripts for the search, the relaxations and the size correction", "known_error": "As it's run here, against 16 measured levels of s and p elements on a site (12 in Si or Ge), this method was 0.09 eV off on average, or 7% of the gap (34% at worst), where guessing mid-gap is 31% off. That passed our mark. It gave no value for 2 more. The tests of the method as it's run here weren't blind: the calculation, and our rules for which values count, were refined after results on those cases had been seen, though nothing was fitted to them. Localised holes have come out as much as 0.8 eV too deep, which for Zn in Ga₂O₃ was 108% of the measured depth. Formation energies were checked only for 8 interstitial 3d metals in Si, and were 0.43 eV (16%) from measured ones on average, and mostly too low.", "formation_energies": "They are VASP's, all raised by 0.09 eV, which is our DFT code's difference from it on single points at a charge of 0, each with its own elements. That is because VASP's PAW files here are lighter."}, "values": {"host_band_gap_in_HSE06_eV": 4.53, "stable_charges": [1, 0], "transition_levels": [{"charges": "+1/0", "rests_on": "the carrier's orbital in the distorted cell without it, which avoids self-interaction", "above_valence_band_eV": 1.05, "below_conduction_band_eV": 3.48, "kind": "hole localised at the defect"}], "formation_energy_with_fermi_level_at_valence_band_top_eV": {"+1": 1.84, "0": 2.9}, "formation_energy_with_fermi_level_in_mid_gap_eV": 2.9, "growth_for_these_energies": {"chemical_potentials_from_elements_at_0_K_eV": {"La": -2.89, "In": 0.0}, "in_equilibrium_with": ["the phases into which the crystal would decompose, in its place", "elemental In", "solid InN from the Materials Project", "solid La₂AlN₃ (structure by analogy)", "solid AlN from the Materials Project"]}, "unpaired_electrons": {"+1": 1, "0": 0}, "capture_of_a_carrier": {"charge_before": 1, "captures": "electron", "zero_phonon_line_eV": 3.48, "relaxation_energy_eV": 0.66, "mean_phonon_energy_meV": 69, "huang_rhys_factor": 9.5, "classical_barrier_to_nonradiative_capture_eV": 3.03, "emission_peak_if_radiative_eV": 2.82, "emission_width_at_300_K_eV": 0.54}}, "bader_charges": {"method": "Bader's partition of r²SCAN's density in our DFT code, on VASP's structures and spins, in units of e. They are usually much smaller than formal charges.", "by_the_cell's_charge": {"0": {"guest": 1.78, "atom_that_it_replaces": 1.54, "nearest_neighbours": [{"element": "N", "count": 4, "mean_charge": -2.32, "in_the_perfect_crystal": -2.27}]}}}, "second_code": {"method": "Our DFT code repeated the stable states in r²SCAN as single points on VASP's structures and spins, with its own PAW files and its own energies of the elements. It then searched each for a lower electronic state, with the spin free and the atoms held. The structures, the band edges, any change in a larger supercell and any hydrogen-like estimate are taken from the first calculation, so those aren't checked. For a localised carrier only the closed shell at its structure was repeated, since its energy is taken from that.", "levels_above_valence_band": {"(+1/0)": {"VASP_eV": 1.05, "dft_eV": 1.05, "difference_as_percent_of_the_gap": 0.0}}, "formation_energy_from_the_elements_in_mid_gap": {"VASP_eV": -0.08, "dft_eV": 0.01}, "search_by_charge": {"0": "It found no state more than 0.05 eV lower."}}}, "HSE06": {"method": {"name": "HSE06 supercell at one k-point, with the atoms relaxed from where r²SCAN left them after a search in PBEsol, and corrected for its size, with r²SCAN's changes of energy in a larger supercell of 128 atoms", "program": "Our DFT code, after the semilocal runs in VASP 6.6.1, with our own scripts for the search, the relaxations and the size correction", "known_error": "As it's run here, against 18 measured levels of s and p elements on a site (13 in Si or Ge), this method was 0.08 eV off on average, or 9% of the gap (36% at worst), and mostly too high, where guessing mid-gap is 32% off. That passed our mark. The tests of the method as it's run here weren't blind: the calculation, and our rules for which values count, were refined after results on those cases had been seen, though nothing was fitted to them. It usually binds a localised hole less deeply than the study in r²SCAN does."}, "values": {"host_band_gap_eV": 4.54, "stable_charges": [1, 0], "transition_levels": [{"charges": "+1/0", "above_valence_band_eV": 0.74, "below_conduction_band_eV": 3.8}], "capture_of_a_carrier": {"charge_before": 1, "captures": "electron", "zero_phonon_line_eV": 3.8, "relaxation_energy_eV": 0.77, "mean_phonon_energy_meV": 70, "huang_rhys_factor": 10.9, "classical_barrier_to_nonradiative_capture_eV": 2.99, "emission_peak_if_radiative_eV": 3.03, "emission_width_at_300_K_eV": 0.58}}}, "DD-RSH-CAM": {"method": {"name": "DD-RSH-CAM supercell at one k-point, with the atoms relaxed from where r²SCAN left them after a search in PBEsol, and corrected for its size, with r²SCAN's changes of energy in a larger supercell of 128 atoms", "program": "Our DFT code, after the semilocal runs in VASP 6.6.1, with our own scripts for the search, the relaxations and the size correction", "known_error": "As it's run here, against 16 measured levels of s and p elements on a site (13 in Si or Ge), this method was 0.10 eV off on average, or 10% of the gap (42% at worst), and mostly too high, where guessing mid-gap is 31% off. That passed our mark. It gave no value for 2 more. The tests of the method as it's run here weren't blind: the calculation, and our rules for which values count, were refined after results on those cases had been seen, though nothing was fitted to them. Localised holes have come out over 1 eV too deep, which for Li in MgO is over 150% of the measured depth."}, "values": {"host_band_gap_eV": 5.22, "stable_charges": [2, 1, 0], "transition_levels": [{"charges": "+2/+1", "above_valence_band_eV": 0.52, "below_conduction_band_eV": 4.7}, {"charges": "+1/0", "above_valence_band_eV": 1.31, "below_conduction_band_eV": 3.9}], "capture_of_a_carrier": {"charge_before": 1, "captures": "electron", "zero_phonon_line_eV": 3.9, "relaxation_energy_eV": 0.8, "mean_phonon_energy_meV": 69, "huang_rhys_factor": 11.5, "classical_barrier_to_nonradiative_capture_eV": 3.02, "emission_peak_if_radiative_eV": 3.11, "emission_width_at_300_K_eV": 0.59}}}}, "agreement": "The functionals r²SCAN, HSE06 and DD-RSH-CAM agree that this defect can turn positive (a donor level), but not on its charges: in r²SCAN and HSE06 it is stable at a charge of +1 and 0; in DD-RSH-CAM at +2, +1 and 0. A level counts here however deep it is, and needn't dope the crystal. The one level that can be compared is (+1/0): r²SCAN, HSE06 and DD-RSH-CAM put it 23%, 16% and 25% of the way up their gaps, and differ by 9% of the gap. These results aren't independent: the hybrids start from r²SCAN's structures and spins, or from each other's, and try no other charge, and r²SCAN takes HSE06's band edges.", "formation_energy_from_the_elements_in_mid_gap": {"about": "The guest comes from its element at 0 K, and any atom that it replaces returns to its own, so no compound limits their chemical potentials. The Fermi level is in the middle of HSE06's gap, and each method has its own lowest charge there. The elements have r²SCAN's structures and magnetic orders in each method, but for weak moments and moves worth under 0.05 eV, and any change that r²SCAN found in a larger supercell is added in each. Unless it's noted otherwise, the r²SCAN and rev-vdW-DF2 values are VASP's, shifted by our DFT code's difference from it on single points in r²SCAN. The HSE06 value comes from the same code and supercells as its levels, with no dispersion forces. The rev-vdW-DF2 value comes from single points in VASP on r²SCAN's structures and spins, at each charge within 0.5 eV of the lowest in r²SCAN. HSE06's and rev-vdW-DF2's formation energies haven't been checked against measurements. HSE06's value rests on elemental La, and a hybrid is poorly suited to a metal with partly filled d bands.", "r²SCAN": {"program": "VASP, shifted towards our DFT code", "charge": 0, "energy_eV": 0.01}, "HSE06": {"program": "our DFT code", "charge": 0, "energy_eV": -0.15, "by_charge_with_fermi_level_at_valence_band_top_eV": {"+1": -0.9, "0": -0.15}}, "rev-vdW-DF2": {"program": "VASP, shifted towards our DFT code", "charge": 0, "energy_eV": -0.09}, "agreement": {"on_the_sign": "too near zero to tell", "spread_eV": 0.16}}, "explaining_quantities": {"about": "These are for the first supercell, and the charges that came out stable, except those whose energy is only an estimate. Each functional relaxes from the last one's structure, and stops once it's predicted to gain under 8 meV more (16 in r²SCAN, after its first step), so distances may be a few hundredths of an Å off its own minimum, or still the last one's. One k-point can split bonds that should be equal, by as much as 6% for a soft centre in a narrow gap, and so a splitting of that size doesn't show a real distortion. A guest's move off its site may be false too. Orbitals are Kohn–Sham ones at the supercell's one k-point, which misses the band edges, and count from that functional's own valence-band top with no correction for the cell's charge, so they aren't transition levels. The nearest atoms needn't all be bonded.", "host_band_edges_on_r²SCAN's_structure_with_the_mean_potentials_aligned": {"r²SCAN": {"valence_band_top_eV": 0.0, "conduction_band_bottom_eV": 3.81}, "HSE06": {"valence_band_top_eV": -0.63, "conduction_band_bottom_eV": 3.9}}, "host_static_permittivity_in_r²SCAN_principal_values": [8.3, 8.3, 9.5], "r²SCAN": {"moments_and_shares": "within VASP's atomic spheres", "nearest_atoms_of_the_replaced_atom_Å": {"N": [2.08, 2.08, 2.09, 2.11]}, "by_charge": {"+1": {"nearest_atoms_Å": {"N": [2.23, 2.23, 2.25, 2.28]}, "guest_off_its_site_Å": 0.18, "largest_move_of_a_host_atom_Å": 0.34, "percent_of_the_trapped_carrier_on_the_guest": 19}, "0": {"nearest_atoms_Å": {"N": [2.24, 2.24, 2.25, 2.31]}, "guest_off_its_site_Å": 0.04, "largest_move_of_a_host_atom_Å": 0.22, "the_cell's_moment_μB": 0, "highest_filled_orbital": {"eV": 0.36, "percent_on_the_guest": 17}, "lowest_empty_orbital": {"eV": 4.73, "percent_on_the_guest": 13}}}}, "HSE06": {"moments_and_shares": "Hirshfeld's and Voronoi's, in our DFT code", "nearest_atoms_of_the_replaced_atom_Å": {"N": [2.08, 2.08, 2.08, 2.11]}, "by_charge": {"+1": {"nearest_atoms_Å": {"N": [2.23, 2.23, 2.28, 2.28]}, "guest_off_its_site_Å": 0.18, "largest_move_of_a_host_atom_Å": 0.37, "the_cell's_moment_μB": 1, "moment_on_the_guest_μB": 0.1, "highest_filled_orbital": {"eV": 0.03, "percent_on_the_guest": 6}, "lowest_empty_orbital": {"eV": 1.72, "percent_on_the_guest": 11}}, "0": {"nearest_atoms_Å": {"N": [2.25, 2.25, 2.26, 2.31]}, "guest_off_its_site_Å": 0.04, "largest_move_of_a_host_atom_Å": 0.24, "the_cell's_moment_μB": 0, "highest_filled_orbital": {"eV": 0.3, "percent_on_the_guest": 9}, "lowest_empty_orbital": {"eV": 5.51, "percent_on_the_guest": 4}}}}, "DD-RSH-CAM": {"moments_and_shares": "Hirshfeld's and Voronoi's, in our DFT code", "nearest_atoms_of_the_replaced_atom_Å": {"N": [2.08, 2.08, 2.08, 2.11]}, "by_charge": {"+2": {"nearest_atoms_Å": {"N": [2.21, 2.21, 2.27, 2.33]}, "guest_off_its_site_Å": 0.16, "largest_move_of_a_host_atom_Å": 0.33, "the_cell's_moment_μB": 0, "highest_filled_orbital": {"eV": -0.19, "percent_on_the_guest": 4}, "lowest_empty_orbital": {"eV": 2.45, "percent_on_the_guest": 10}}, "+1": {"nearest_atoms_Å": {"N": [2.23, 2.23, 2.28, 2.29]}, "guest_off_its_site_Å": 0.17, "largest_move_of_a_host_atom_Å": 0.36, "the_cell's_moment_μB": 1, "moment_on_the_guest_μB": 0.1, "highest_filled_orbital": {"eV": -0.01, "percent_on_the_guest": 6}, "lowest_empty_orbital": {"eV": 2.88, "percent_on_the_guest": 12}}, "0": {"nearest_atoms_Å": {"N": [2.25, 2.25, 2.26, 2.31]}, "guest_off_its_site_Å": 0.04, "largest_move_of_a_host_atom_Å": 0.23, "the_cell's_moment_μB": 0, "highest_filled_orbital": {"eV": 0.27, "percent_on_the_guest": 9}, "lowest_empty_orbital": {"eV": 6.29, "percent_on_the_guest": 2}}}}}, "structure": {"host": {"relaxed_in": "r²SCAN", "relaxed_by": "our DFT code", "cell": {"a": 10.17, "b": 6.315, "c": 7.464, "beta": 132.77}, "sites": [["In", "2a", 0, 0, 0], ["Al", "2a", 0.0872, 0, 0.6678], ["Al", "2a", 0.5008, 0, 0.0076], ["Al", "2a", 0.5767, 0, 0.6676], ["Al", "4b", 0.2497, 0.2528, 0.5039], ["Al", "4b", 0.3373, 0.2498, 0.1753], ["N", "2a", 0.2086, 0, 0.0022], ["N", "2a", 0.277, 0, 0.6695], ["N", "2a", 0.6919, 0, 0.0059], ["N", "2a", 0.7506, 0, 0.6437], ["N", "4b", 0.0273, 0.2674, 0.1858], ["N", "4b", 0.439, 0.2528, 0.5054]], "starting_structure": "an ordered model of a disordered alloy, made by putting other elements into a structure from the Materials Project or the Crystallography Open Database and relaxing it with the learned potential PET-OMat"}, "defect_in_r²SCAN": {"supercell_vectors_Å": [[-5.07, 6.315, 5.478], [5.07, 6.315, -5.478], [-5.1, 6.315, -5.481]], "the_16_nearest_atoms_from_the_guest_by_charge_Å": {"+1": [["N", -0.66, 1.74, 1.24], ["N", -0.66, -1.74, 1.24], ["N", -0.84, 0.0, -2.09], ["N", 2.27, 0.0, 0.21], ["N", -3.08, 0.0, 0.2], ["Al", 0.01, 1.64, -2.64], ["Al", 0.01, -1.64, -2.64], ["Al", 2.67, 0.0, -1.64], ["Al", -0.01, 3.18, 0.25], ["Al", -0.01, -3.19, 0.25], ["Al", -2.53, 1.61, 1.17], ["Al", -2.53, -1.61, 1.17], ["Al", -2.75, 0.0, -1.71], ["Al", 2.61, 1.58, 1.17], ["Al", 2.61, -1.59, 1.17], ["Al", 0.01, 1.61, 2.96]], "0": [["N", -0.75, 1.8, 1.12], ["N", -0.75, -1.8, 1.12], ["N", -0.84, 0.0, -2.09], ["N", 2.31, 0.0, 0.04], ["N", -3.15, 0.0, 0.06], ["Al", -0.07, -1.56, -2.74], ["Al", -0.07, 1.56, -2.74], ["Al", 2.63, 0.0, -1.8], ["Al", -0.07, -3.19, 0.1], ["Al", -0.07, 3.19, 0.1], ["Al", 2.59, 1.59, 1.01], ["Al", 2.59, -1.59, 1.01], ["Al", -2.59, -1.61, 1.02], ["Al", -2.59, 1.61, 1.02], ["Al", -2.68, 0.0, -1.84], ["Al", -0.05, 1.63, 2.81]]}}}, "notes": {"on all the methods": ["Charges from +2 to −2 were calculated, in a supercell of 64 atoms whose images lie 9.8 Å apart. There, at one mean-value k-point, away from Γ, VASP relaxed 40 defect structures with PBEsol, and then, with r²SCAN, the best at each charge that the defect held. A relaxation stops, often at its first step in the second functional, once it is predicted to gain under 4 meV more in the first or 8 meV in the second (16 after its first step), and that gain is counted. One that runs out of steps may have up to 50 meV left. The size correction (after Kumagai and Oba) uses a static permittivity of 8.3 to 9.5 by axis. Of the structures in PBEsol, 16 began from random distortions, at charges of +1 and 0. Where PBEsol left other forms near the best there, the lowest few were relaxed in r²SCAN too. That stage found no clearly lower state that is counted.", "An electron that might trap itself beside it wasn't sought.", "Only the nearest neighbours are listed, so longer bonds may be left out.", "Every value leaves out spin–orbit coupling, which in r²SCAN hardly changes the host's gap.", "The host was relaxed with its symmetry kept. On a coarser k-mesh that both codes took, VASP's gap with the supercell's PAW files differs from our DFT code's in HSE06 by −0.011 eV (−0.2%), and in DD-RSH-CAM by −0.041 eV (−0.8%). The conduction-band bottom is set by our DFT code's gap, so depths below it from VASP's cells would change by as much against VASP's own.", "DD-RSH-CAM's share of exact exchange comes from the electronic permittivity in r²SCAN, and wasn't made self-consistent. Fitted to the screening in the random-phase approximation on r²SCAN's bands, its inverse range is 1.43 Å⁻¹.", "The search can still miss a lower structure. In 91 settled defects of a random sample, twelve further random starting structures at each charge that they held lowered the least energy at some Fermi level by over 0.1 eV in 11, in r²SCAN's first supercell. The median of those falls was 0.4 eV (17% of the gap), and the largest 1.9 eV. Counting unstable charges too, 27 of 424 states fell by over 0.1 eV. This record's values include no such further random structures.", "To scale any error here, 0.1 eV is 2.2% of this crystal's gap in HSE06. The tests and other runs of ours that the methods' notes cite mostly used earlier builds of the programs."], "on r²SCAN": ["Aligned by the mean electrostatic potential, HSE06's valence-band top lies 0.63 eV below r²SCAN's, and its conduction-band bottom 0.09 eV above r²SCAN's, whose gap is 3.81 eV with the supercell's settings. Unless it is said below, a deep level stays put while those edges move, so its depth changes by that edge's shift.", "With r²SCAN, VASP also relaxed the states that are stable or nearly so in a larger supercell, of 128 atoms whose images lie 12.0 Å apart, and corrected them likewise. That changed their energies by +0.02 eV at +1, +0.05 eV at +1 with the hole trapped and +0.06 eV at 0. The results include those changes, while the structures and the relaxation that follows a capture are the first cell's. Any other charge takes the change of the nearest one that was repeated without a trapped carrier. Counting from the valence-band top, the first cell alone gave (+1/0) at 1.04 eV.", "At the level (+1/0) the hole is localised on a single N (one with 3 Al and 1 La neighbours). Its energy is taken from the orbital that it empties, in the distorted cell with that orbital filled, since r²SCAN would spread it out, and moves with the valence-band top from r²SCAN to HSE06.", "At a charge of 0, it has 4 N at 2.24 to 2.31 Å, where In had 4 N at 2.08 to 2.11 Å. At a charge of +1 the defect has the localised hole. 52% of its orbital is on one N, with 19% on one La nearby. The N's 3 bonds to Al, of 1.86 Å, lengthen by 0.07 Å, and its bond to La, of 2.25 Å, hardly changes.", "By these energies the crystal can't form from N₂ at 1000 K and 1 bar (−1.03 eV for N), so, of the growths that its competing phases allow, the one that needs the least of that gas is taken, whether or not it is the best. These energies put the crystal 45 meV per atom above its competing phases of other formulas, so it is taken as level with them, which narrows the chemical potentials' range or fixes them.", "At a charge of +1 the defect can capture an electron from the conduction-band bottom, which frees 3.48 eV. The atoms then move, by 2.1 amu^½ Å in mass-weighted distance, and give 0.66 eV to phonons, so the emission peaks at 2.82 eV. Of that relaxation, 0.22 eV is the correction for the cell's size, mostly for the ions' polarisation beyond it. The motion and its forces are only those within the cell. By the forces that set off that motion, the phonons' mean energy is 69 meV, and so the Huang–Rhys factor is 9.5. That makes the band 0.50 eV wide at half its height in the cold, and 0.54 eV at 300 K. The two states' parabolas cross 3.0 eV up, which is the classical barrier to capture without light. Any error in HSE06's gap passes into these energies. Stiff modes rule the phonons' mean energy, so the Huang–Rhys factor is a lower bound. In our tests of an earlier version of this method in GaN, emission peaks were 0.15 to 0.9 eV too low, or 4 to 26% of its gap.", "Where La has a partly filled d or f shell, its levels are less sure, since r²SCAN misplaces such a shell.", "These numbers aren't settled, and are only for information. With the Fermi level at the valence-band top, the formation energy came out at 3.10 eV at a charge of +2.", "HSE06 often makes so wide a gap too narrow, by a few tenths of an eV or, in the widest, by over 2 eV, so levels may lie further from one edge or both than is given, and one just inside the true gap may be missed. The edges' error also passes into the formation energies of charged states, and of those with a shallow or localised carrier.", "The chemical potentials rest on energies at 0 K in r²SCAN, by our DFT code, of the elements, the host and any competing phases, each relaxed within its symmetry and searched for lower magnetic states in small cells. Those phases were picked from lists of known and predicted crystals by earlier calculations and learned potentials' estimates, so one may have been missed. Unmeasured cells that seem to be only the host with a little of the guest weren't counted.", "The potentials depend on a compound of which our lists have no measured structure. If it isn't really so stable, the defect would usually cost less."], "on HSE06": ["Our DFT code then relaxed the perfect cell and four of the defect's structures in HSE06, on the same lattice. The perfect cell's atoms moved by up to 0.01 Å, which gained 0.01 eV, and the defect's structures were given the same moves beforehand. The valence-band top and the gap of 4.54 eV are HSE06's by our DFT code for the crystal's own cell, whose atoms were relaxed likewise, but on a k-mesh and with its symmetry kept. That widened the gap by 0.01 eV.", "At each structure's end our DFT code searched for a lower electronic state, with the net spin free. The atoms were held in that search, so it can miss a state that is lower only once they have moved. At a charge of +2 the state that counts is that search's, with opposed moments and no net spin, and lies 0.59 eV below the state with no net spin from which the search began, which is part of its gain on relaxing.", "With r²SCAN, VASP also relaxed the states that are stable or nearly so in a larger supercell, of 128 atoms whose images lie 12.0 Å apart, and corrected them likewise. That changed their energies by +0.05 eV at +1 and +0.06 eV at 0. HSE06 wasn't run in that cell, and its energies at those charges are given the same changes. Any other charge takes the change of the nearest one that was repeated without a trapped carrier. Where its own hole is spread and not trapped, that state takes the change of the one without it.", "As the Fermi level rises through the gap, the defect's charge goes from +1 to 0. (+1/0) lies 0.74 eV above the valence-band top and 3.80 eV below the conduction-band bottom. No negative state was found to be stable in the gap.", "Counting from the valence-band top, the study from r²SCAN's energies, in HSE06's gap of 4.53 eV on r²SCAN's structure, has (+1/0) at 1.05 eV. That study's energy at a charge of +1 isn't plain r²SCAN's, whose self-interaction tends to spread a carrier. The trapped hole's energy is taken from its orbital, as calculated in the same structure without that carrier.", "At a charge of 0, it has 4 N at 2.25 to 2.31 Å, where In had 4 N at 2.07 to 2.10 Å. At a charge of +1, with one unpaired electron and 59% of the atoms' spin on one N, it has 4 N at 2.23 to 2.28 Å, where In had 4 N at 2.07 to 2.10 Å.", "The defect's own relaxation in HSE06 gained 0.60 eV at +2, 0.02 eV at +1 and 0.00 eV at 0. With self-interaction taken out, the study in r²SCAN traps a hole 1.05 eV from the valence-band top, at a charge of +1. Methods can differ by half an eV or more on such a carrier, even on one structure.", "At a charge of +1 the defect can capture an electron from the conduction-band bottom, which frees 3.80 eV. The atoms then move, by 2.2 amu^½ Å in mass-weighted distance, and give 0.77 eV to phonons, so the emission peaks at 3.03 eV. Of that relaxation, 0.21 eV is the correction for the cell's size, mostly for the ions' polarisation beyond it. The motion and its forces are only those within the cell. By the forces that set off that motion, the phonons' mean energy is 70 meV, and so the Huang–Rhys factor is 11. That makes the band 0.55 eV wide at half its height in the cold, and 0.58 eV at 300 K. The two states' parabolas cross 3.0 eV up, which is the classical barrier to capture without light. Any error in HSE06's gap passes into these energies. Stiff modes rule the phonons' mean energy, so the Huang–Rhys factor is a lower bound. This hybrid's light, as it's calculated here, wasn't checked against measurement.", "Where La has a partly filled d or f shell, its levels are less sure, since its starting structures and spins come from semilocal functionals, and a hybrid too can misplace such a shell.", "HSE06 often makes so wide a gap too narrow, by a few tenths of an eV or, in the widest, by over 2 eV, so levels may lie further from one edge or both than is given, and one just inside the true gap may be missed.", "The search can miss holes that are trapped on separate anions, and the hybrid was given a further start for them only where its notes say so, on one choice of atoms. So a state with several holes may lie lower than any here, by some tenths of an eV or more, which would move or add levels on the valence band's side."], "on DD-RSH-CAM": ["Our DFT code then relaxed the perfect cell and four of the defect's structures in DD-RSH-CAM, on the same lattice. The perfect cell's atoms moved by up to 0.01 Å, which gained 0.01 eV, and the defect's structures were given the same moves beforehand. The valence-band top and the gap of 5.22 eV are DD-RSH-CAM's by our DFT code for the crystal's own cell, whose atoms were relaxed likewise, but on a k-mesh and with its symmetry kept. That widened the gap by 0.01 eV. DD-RSH-CAM's share of exact exchange falls from 100% at short range to 22% at long range, which is the inverse of the crystal's electronic permittivity, and is half way between at 0.3 Å.", "The study in r²SCAN doesn't give +2 as a stable charge. In the hybrid, our test of the orbitals doesn't show the last carriers there to be the band's own. They may still lie largely on the host's atoms, so that charge is less sure.", "At each structure's end our DFT code searched for a lower electronic state, with the net spin free. The atoms were held in that search, so it can miss a state that is lower only once they have moved. At a charge of +2 the state that counts is that search's, with opposed moments and no net spin, and lies 1.05 eV below the state with no net spin from which the search began, which is part of its gain on relaxing.", "With r²SCAN, VASP also relaxed the states that are stable or nearly so in a larger supercell, of 128 atoms whose images lie 12.0 Å apart, and corrected them likewise. That changed their energies by +0.05 eV at +1 and +0.06 eV at 0. DD-RSH-CAM wasn't run in that cell, and its energies at those charges are given the same changes. Any other charge takes the change of the nearest one that was repeated without a trapped carrier. Where its own hole is spread and not trapped, that state takes the change of the one without it.", "As the Fermi level rises through the gap, the defect's charge goes from +2 to +1, then 0. (+2/+1) lies 0.52 eV above the valence-band top and 4.70 eV below the conduction-band bottom. (+1/0) lies 1.31 eV above the valence-band top and 3.90 eV below the conduction-band bottom. No negative state was found to be stable in the gap.", "Counting from the valence-band top, the study from r²SCAN's energies, in HSE06's gap of 4.5 eV, has (+1/0) at 1.05 eV. That puts (+1/0) 3.48 eV below HSE06's conduction-band bottom. That study's energy at a charge of +1 isn't plain r²SCAN's, whose self-interaction tends to spread a carrier. The trapped hole's energy is taken from its orbital, as calculated in the same structure without that carrier.", "At a charge of 0, it has 4 N at 2.25 to 2.31 Å, where In had 4 N at 2.07 to 2.11 Å. At a charge of +1, with one unpaired electron and 64% of the atoms' spin on one N, it has 4 N at 2.23 to 2.29 Å, where In had 4 N at 2.07 to 2.11 Å. At a charge of +2, it has 4 N at 2.21 to 2.33 Å, where In had 4 N at 2.07 to 2.11 Å.", "The defect's own relaxation in DD-RSH-CAM gained 1.09 eV at +2, 0.03 eV at +1 and 0.00 eV at 0. With self-interaction taken out, the study in r²SCAN traps a hole 1.05 eV from the valence-band top, at a charge of +1. Methods can differ by half an eV or more on such a carrier, even on one structure.", "At a charge of +1 the defect can capture an electron from the conduction-band bottom, which frees 3.90 eV. The atoms then move, by 2.1 amu^½ Å in mass-weighted distance, and give 0.80 eV to phonons, so the emission peaks at 3.11 eV. Of that relaxation, 0.21 eV is the correction for the cell's size, mostly for the ions' polarisation beyond it. The motion and its forces are only those within the cell. By the forces that set off that motion, the phonons' mean energy is 69 meV, and so the Huang–Rhys factor is 12. That makes the band 0.55 eV wide at half its height in the cold, and 0.59 eV at 300 K. The two states' parabolas cross 3.0 eV up, which is the classical barrier to capture without light. Any error in DD-RSH-CAM's gap passes into these energies. Stiff modes rule the phonons' mean energy, so the Huang–Rhys factor is a lower bound. This hybrid's light, as it's calculated here, wasn't checked against measurement.", "Where La has a partly filled d or f shell, its levels are less sure, since its starting structures and spins come from semilocal functionals, and a hybrid too can misplace such a shell.", "The search can miss holes that are trapped on separate anions, and the hybrid was given a further start for them only where its notes say so, on one choice of atoms. So a state with several holes may lie lower than any here, by some tenths of an eV or more, which would move or add levels on the valence band's side.", "This La has no valence electron left to give once the defect's charge is 0, so at +2 the further holes are on the host's atoms."]}, "run_times": ["HSE06 single point, with a search for lower states, in our DFT code, 2 runs (64 atoms): 55 to 89 s each on 8 vCPUs (AMD EPYC).", "HSE06 relaxation, with a search for lower states, in our DFT code, 5 runs (64 atoms): 68 to 1,450 s each on 8 vCPUs (AMD EPYC, Intel Xeon).", "HSE06 band edges of the host in our DFT code (16 atoms): 20 s on 16 vCPUs (AMD EPYC).", "HSE06 relaxation of the host's own cell in our DFT code (16 atoms): 82 s on 8 vCPUs (Intel Xeon).", "HSE06 band edges of the host in our DFT code (16 atoms): 69 s on 8 vCPUs (Intel Xeon).", "DD-RSH-CAM single point, with a search for lower states, in our DFT code, 2 runs (64 atoms): 81 to 201 s each on 8 vCPUs (AMD EPYC).", "DD-RSH-CAM relaxation, with a search for lower states, in our DFT code, 5 runs (64 atoms): 85 to 1,284 s each on 8 vCPUs (AMD EPYC, Intel Xeon).", "DD-RSH-CAM band edges of the host in our DFT code (16 atoms): 29 s on 16 vCPUs (AMD EPYC).", "DD-RSH-CAM relaxation of the host's own cell in our DFT code (16 atoms): 123 s on 8 vCPUs (Intel Xeon).", "DD-RSH-CAM band edges of the host in our DFT code (16 atoms): 55 s on 8 vCPUs (Intel Xeon).", "HSE06 single point of a reference in our DFT code, 2 runs (1 to 4 atoms): 24 to 67 s each on 8 vCPUs (AMD EPYC).", "r²SCAN single point, with a search for lower states, in our DFT code, 3 runs (64 atoms): 17 to 52 s each on 8 vCPUs (AMD EPYC, Intel Xeon).", "r²SCAN single point of a reference in our DFT code, 2 runs (1 to 4 atoms): 5 to 13 s each on 8 vCPUs (AMD EPYC, Intel Xeon)."]}